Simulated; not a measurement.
{"formula": "Mg2NiPd", "space_group": "Fm-3m", "property": "Bader charges", "method": {"name": "r²SCAN, with Bader's analysis of the density", "program": "our DFT code", "known_error": "In our tests on over 100 crystals, our DFT code's and VASP's mean charges of an element differed by 0.01 e in the median, and by about 0.3 e at most, in perchlorates, where our DFT code's match a calculation with all the electrons."}, "notes": ["A Bader charge is not an oxidation state: in a salt it's usually smaller, and in an alloy it also counts how the atoms share the space.", "Our own script averages the atoms' charges, and gives any maximum of the density on a bond between two like atoms of a non-metal or metalloid to those atoms.", "Electrons between the atoms, as in an electride, count as an atom's unless the density has a maximum there."], "caution": "The crystal's structure or ground state is in some doubt; see the notes after the results.", "values": {"mean_charges_e": {"Mg": 1.57, "Ni": -1.21, "Pd": -1.94}, "mean_basin_volumes_Å3": {"Mg": 5.4, "Ni": 21.0, "Pd": 27.2}}, "structure": {"cell": {"a": 6.182}, "sites": [["Mg", "8c", 0.25, 0.25, 0.25], ["Ni", "4a", 0, 0, 0], ["Pd", "4b", 0.5, 0.5, 0.5]], "relaxed_in": "r²SCAN", "starting_structure": "a calculated one from the Alexandria database"}, "ground_state": {"method": "r²SCAN", "program": "our DFT code", "energy_above_hull_meV_per_atom": 56, "magnetic_order": "ferromagnetic", "kind_of_order_is_decided_in_this_method": false}, "notes_on_the_results": {"notes": ["The remaining notes are on the crystal's structure and ground state.", "The magnetic order is undecided, since the lowest states are too close to rank with confidence. DFT often gives a metal weak moments that the real one lacks, so this one's may not be real."]}, "run_times": {"this_property": ["Our DFT code, r²SCAN single point with Bader charges (4 atoms, 16×16×16 k-mesh, spin-polarised): 60 s on 4 vCPUs (Intel Xeon)."]}}